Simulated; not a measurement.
{"material": "amorphous SiO₂/largely crystalline HfO₂ with an oxide layer of 50% Ba and 50% Tl", "family": "dipole layers between amorphous silica and largely crystalline hafnia", "design": {"dopant": "Tl", "codopant": "Ba", "share": 50}, "added_cations_1e14_per_cm2": {"Ba": 3.63, "Tl": 3.63}, "method": "Learned potentials made this structure. NEP89 quenched the two films, and PET-MAD relaxed them, and then, with every mass set to 25 u, melted the middle of the stack at 5000 K, held it at 3200 K for 4.5 ps, cooled it to 1400 K in 9 ps and then to 100 K, and relaxed it. r²SCAN at 500 eV (PAW, Γ point, dipole correction) then relaxed it for up to 12 steps, towards 0.12 eV/Å. Atoms tagged 0 stayed where the potentials put them, and those tagged 2 moved as one body. The undoped stacks' and crystalline oxides' values were calculated beforehand in the DFT code, with the same PAW files. A threshold shift is the vacuum step of a blank, which is the same stack with a layer of HfO₂, less this stack's.", "check_against_measurements": "This method missed its check: for six elements, differences between mean shifts were 0.32 V off, where 0.25 was allowed and predicting no change gives 0.44. That supports a large change's direction, and not its size. The other quantities are unchecked. No measured shift was compared for Ba. No measured shift was compared for Tl.", "limits": "There is no silicon channel, gate metal or fixed charge, and the layer was put at the interface by hand. The potentials have no explicit long-range electrostatics. PET-MAD's energies favour large dipoles more than r²SCAN's do, so it probably exaggerates differences between layers. The slab's free faces can set its gap. The melt's height is fixed by an assumed volume for each oxide, which the added thickness mostly repeats.", "note": "This is one small glass. Its step scatters from glass to glass by 0.6 to 1.2 V, depending on the layer, so only the mean of many is a prediction. A state's shares are as the DFT code divides it among the atoms, and another division would give other shares.", "zero_of_the_shifts": "The blank only adds HfO₂ to HfO₂, which should shift nothing, yet its vacuum step lies 0.26 ± 0.05 V from that of the stack with no layer, for an unknown cause. So the zero of these shifts is unsure by about that much, and those from the blank were mostly more negative than the measured ones.", "threshold_shift_of_all_cells_V": {"mean": -1.198, "standard_error": 0.087, "cells": 123, "mean_from_the_stack_with_no_layer": -0.944}, "r2SCAN": {"vacuum_step_hafnia_less_silica_eV": -2.51, "slab_gap_eV": 3.083, "highest_filled_state_shares": {"Si": 0.03, "O": 0.62, "Hf": 0.01, "Ba": 0.01, "Tl": 0.34}, "lowest_empty_state_shares": {"Si": 0.0, "O": 0.39, "Hf": 0.61, "Ba": 0.0, "Tl": 0.0}, "threshold_shift_V": 0.578, "largest_force_left_eV_per_angstrom": 0.094, "dopants": {"Ba": {"effective_coordination_number": 5.47, "oxygen_bond_angstrom": 2.708, "share_of_its_oxygens_on_Si": 0.5, "share_of_its_oxygens_on_Hf": 0.61}, "Tl": {"effective_coordination_number": 2.63, "oxygen_bond_angstrom": 2.463, "share_of_its_oxygens_on_Si": 0.55, "share_of_its_oxygens_on_Hf": 0.45}}, "Si_O_Si_bridges": 44, "oxygens_on_one_Si": 8, "O_O_bonds": 0}, "structure_from_the_learned_potentials": {"cell_angstrom": [10.5, 10.5, 29.0], "elements": "Si O O O O Si Si O O O Si O Si O O Si Si O Si Si O O O O O O O Si O O Si O O O O O O O Si O Si Si O O Si O Si O O O O Si O O O O Si O O O Si O O Si O O Si O O Si Si Si O Hf Hf O O O O O O O O Hf O Hf O O O O O Hf O Hf O Hf O O O O O Hf Hf O O Hf Hf O O O O O Hf Hf O O O O Hf Hf O O O O Hf Hf O O O O Hf Hf O O Hf Hf O Hf Hf O O O Hf O O Ba Ba O Ba O O Tl Tl Tl Tl O Ba O", "tags": "00000101101101110010101010110010110000110110010101101101111000011010010022122212111111222121212112212111221211122211112212211211122222211221221111111111111111", "positions_angstrom": [[2.89, 8.423, 5.645], [7.888, 6.806, 5.993], [8.286, 2.009, 6.971], [9.665, 8.575, 5.497], [4.387, 8.602, 5.069], [9.456, 3.207, 11.152], [6.776, 9.222, 8.526], [4.312, 3.951, 9.179], [10.089, 6.564, 13.654], [8.072, 8.752, 7.662], [9.7, 9.987, 12.403], [0.237, 8.731, 12.41], [1.938, 3.24, 6.712], [7.025, 0.014, 9.467], [9.308, 7.461, 16.232], [8.99, 5.664, 9.847], [1.843, 8.073, 8.186], [3.144, 2.26, 6.232], [6.751, 9.546, 13.099], [1.388, 6.0, 6.186], [5.61, 2.058, 10.424], [4.971, 0.527, 5.479], [10.31, 0.61, 13.338], [1.742, 9.541, 5.287], [9.965, 4.411, 10.21], [8.966, 5.626, 8.181], [7.508, 5.54, 10.379], [10.028, 6.279, 15.31], [0.643, 9.047, 7.644], [0.4, 2.81, 6.407], [9.737, 1.188, 9.996], [2.182, 4.626, 5.949], [4.074, 7.342, 11.196], [8.872, 3.621, 12.569], [7.006, 9.18, 5.234], [5.868, 2.868, 5.924], [1.496, 6.551, 7.718], [10.315, 5.756, 5.889], [2.578, 6.901, 10.692], [6.168, 8.05, 9.503], [8.16, 8.385, 6.068], [6.042, 0.534, 10.683], [6.629, 0.417, 12.179], [10.125, 0.452, 6.017], [8.85, 5.644, 6.557], [0.188, 2.072, 11.027], [0.329, 9.528, 6.107], [2.06, 8.144, 9.771], [4.987, 1.571, 7.983], [2.538, 5.577, 9.861], [1.683, 6.716, 12.049], [9.874, 1.693, 6.988], [8.468, 2.213, 10.225], [4.807, 9.919, 10.677], [2.157, 7.042, 5.209], [6.24, 8.273, 12.161], [5.306, 8.355, 10.84], [9.77, 6.831, 10.821], [8.374, 9.387, 13.206], [5.635, 9.435, 7.399], [4.702, 1.822, 6.39], [6.578, 3.609, 8.285], [3.113, 8.473, 7.262], [0.072, 7.142, 12.205], [5.864, 9.55, 14.409], [1.97, 3.516, 8.296], [2.758, 3.974, 9.663], [10.328, 1.296, 8.473], [8.047, 4.34, 6.093], [5.386, 2.804, 8.996], [7.188, 3.207, 6.815], [5.518, 9.542, 5.786], [3.508, 2.122, 22.103], [0.007, 0.651, 23.496], [1.677, 7.378, 17.446], [7.003, 2.121, 22.108], [5.252, 4.609, 23.873], [5.258, 7.05, 23.924], [4.942, 6.471, 16.3], [5.259, 9.858, 23.869], [10.204, 1.03, 18.842], [5.234, 5.904, 19.598], [7.236, 6.141, 17.984], [3.501, 9.58, 19.786], [0.018, 3.536, 18.227], [10.356, 4.827, 19.792], [0.004, 4.649, 21.916], [0.002, 7.373, 22.111], [0.013, 9.9, 21.912], [8.688, 6.122, 20.023], [1.76, 9.855, 23.867], [5.346, 7.192, 18.017], [3.505, 4.65, 21.917], [3.55, 4.659, 19.751], [0.005, 2.124, 22.11], [7.062, 4.914, 19.75], [1.759, 8.556, 20.297], [3.506, 7.37, 22.113], [8.753, 4.609, 23.872], [8.76, 3.541, 20.219], [7.01, 7.368, 22.105], [1.562, 2.165, 18.518], [8.837, 7.396, 18.278], [2.772, 5.933, 18.486], [1.76, 1.797, 23.919], [3.508, 0.651, 23.494], [5.467, 2.22, 18.495], [8.752, 7.053, 23.931], [7.323, 1.119, 18.996], [6.908, 8.651, 18.101], [0.179, 8.8, 18.083], [3.512, 9.895, 21.913], [7.006, 5.903, 23.5], [8.754, 3.239, 22.398], [5.342, 3.455, 20.256], [3.637, 8.451, 18.135], [3.487, 3.06, 18.513], [9.17, 4.945, 15.5], [7.005, 0.653, 23.499], [8.755, 8.489, 22.396], [7.055, 3.568, 18.216], [1.753, 4.605, 23.872], [8.76, 9.862, 23.864], [5.284, 8.638, 20.317], [8.788, 2.348, 18.16], [1.755, 8.486, 22.396], [0.091, 6.324, 18.472], [8.82, 1.908, 16.337], [5.219, 2.226, 16.588], [5.253, 1.802, 23.926], [5.255, 3.241, 22.398], [5.259, 8.487, 22.397], [1.749, 7.048, 23.925], [7.006, 9.899, 21.915], [0.001, 5.901, 23.501], [6.854, 9.838, 19.702], [1.677, 3.737, 20.25], [1.756, 3.239, 22.396], [3.503, 5.901, 23.503], [4.916, 0.355, 19.047], [8.754, 1.802, 23.925], [7.007, 4.646, 21.917], [0.222, 9.843, 19.765], [2.047, 0.522, 19.616], [9.515, 10.283, 10.78], [3.368, 7.095, 14.283], [6.776, 4.434, 15.771], [8.773, 8.949, 20.038], [10.244, 10.236, 15.72], [2.587, 3.239, 11.034], [1.103, 6.183, 15.84], [10.386, 3.142, 14.382], [2.326, 1.458, 12.354], [3.008, 3.502, 15.751], [6.707, 4.902, 12.274], [1.909, 1.568, 16.726], [4.149, 10.405, 15.991], [2.17, 8.603, 15.929]]}, "structure_after_r2SCAN": {"cell_angstrom": [10.5, 10.5, 29.0], "elements": "Si O O O O Si Si O O O Si O Si O O Si Si O Si Si O O O O O O O Si O O Si O O O O O O O Si O Si Si O O Si O Si O O O O Si O O O O Si O O O Si O O Si O O Si O O Si Si Si O Hf Hf O O O O O O O O Hf O Hf O O O O O Hf O Hf O Hf O O O O O Hf Hf O O Hf Hf O O O O O Hf Hf O O O O Hf Hf O O O O Hf Hf O O O O Hf Hf O O Hf Hf O Hf Hf O O O Hf O O Ba Ba O Ba O O Tl Tl Tl Tl O Ba O", "tags": "00000101101101110010101010110010110000110110010101101101111000011010010022122212111111222121212112212111221211122211112212211211122222211221221111111111111111", "positions_angstrom": [[2.89, 8.423, 5.645], [7.888, 6.806, 5.993], [8.286, 2.009, 6.971], [9.665, 8.575, 5.497], [4.387, 8.602, 5.069], [9.417, 3.171, 11.214], [6.776, 9.222, 8.526], [4.341, 3.916, 9.228], [10.259, 6.446, 13.486], [8.072, 8.752, 7.662], [9.81, 9.913, 12.27], [0.399, 8.706, 12.332], [1.938, 3.24, 6.712], [7.053, -0.001, 9.475], [9.916, 7.565, 15.942], [9.02, 5.702, 9.838], [1.843, 8.073, 8.186], [3.144, 2.26, 6.232], [6.899, 9.426, 13.025], [1.388, 6.0, 6.186], [5.642, 2.027, 10.43], [4.971, 0.527, 5.479], [10.34, 0.595, 13.165], [1.742, 9.541, 5.287], [9.872, 4.386, 10.263], [8.966, 5.626, 8.181], [7.547, 5.735, 10.408], [10.573, 6.299, 15.119], [0.643, 9.047, 7.644], [0.4, 2.81, 6.407], [9.753, 1.19, 9.987], [2.182, 4.626, 5.949], [4.168, 7.279, 11.094], [8.836, 3.548, 12.643], [7.006, 9.18, 5.234], [5.868, 2.868, 5.924], [1.496, 6.551, 7.718], [10.315, 5.756, 5.889], [2.658, 6.888, 10.618], [6.207, 8.016, 9.455], [8.16, 8.385, 6.068], [6.088, 0.503, 10.698], [6.669, 0.348, 12.196], [10.125, 0.452, 6.017], [8.85, 5.644, 6.557], [0.191, 2.095, 11.0], [0.329, 9.528, 6.107], [2.118, 8.157, 9.759], [4.987, 1.571, 7.983], [2.603, 5.587, 9.761], [1.837, 6.687, 11.992], [9.874, 1.693, 6.988], [8.446, 2.153, 10.29], [4.852, 9.888, 10.672], [2.157, 7.042, 5.209], [6.253, 8.196, 12.117], [5.362, 8.324, 10.776], [9.936, 6.842, 10.703], [8.496, 9.225, 12.985], [5.635, 9.435, 7.399], [4.702, 1.822, 6.39], [6.578, 3.609, 8.285], [3.113, 8.473, 7.262], [0.238, 7.117, 12.095], [6.109, 9.328, 14.389], [1.97, 3.516, 8.296], [2.766, 3.981, 9.644], [10.328, 1.296, 8.473], [8.047, 4.34, 6.093], [5.404, 2.772, 8.992], [7.188, 3.207, 6.815], [5.518, 9.542, 5.786], [4.197, 2.281, 21.67], [0.696, 0.811, 23.063], [2.304, 7.495, 17.071], [7.692, 2.28, 21.674], [5.941, 4.768, 23.44], [5.947, 7.209, 23.49], [5.574, 6.431, 15.882], [5.948, 10.018, 23.436], [10.871, 1.184, 18.424], [5.871, 6.032, 19.112], [7.906, 6.291, 17.615], [4.201, 9.672, 19.343], [0.702, 3.683, 17.818], [11.039, 4.959, 19.372], [0.693, 4.808, 21.483], [0.691, 7.532, 21.677], [0.701, 10.06, 21.478], [9.354, 6.237, 19.64], [2.449, 10.015, 23.434], [6.068, 7.275, 17.496], [4.194, 4.809, 21.484], [4.22, 4.779, 19.309], [0.694, 2.283, 21.676], [7.714, 5.048, 19.299], [2.448, 8.698, 19.88], [4.194, 7.53, 21.68], [9.442, 4.768, 23.438], [9.432, 3.677, 19.788], [7.698, 7.528, 21.671], [2.226, 2.317, 18.086], [9.478, 7.544, 17.961], [3.36, 5.995, 18.071], [2.448, 1.956, 23.486], [4.197, 0.81, 23.061], [6.163, 2.357, 18.047], [9.44, 7.212, 23.498], [8.003, 1.275, 18.562], [7.615, 8.804, 17.679], [0.834, 8.929, 17.717], [4.2, 10.054, 21.479], [7.695, 6.062, 23.067], [9.443, 3.398, 21.965], [6.03, 3.591, 19.822], [4.315, 8.513, 17.714], [4.169, 3.186, 18.064], [9.88, 4.923, 15.544], [7.693, 0.813, 23.065], [9.444, 8.648, 21.962], [7.722, 3.718, 17.744], [2.442, 4.764, 23.438], [9.448, 10.021, 23.43], [5.979, 8.786, 19.901], [9.458, 2.528, 17.747], [2.444, 8.646, 21.962], [0.752, 6.479, 18.107], [9.424, 2.058, 15.926], [5.894, 2.333, 16.152], [5.942, 1.961, 23.493], [5.943, 3.4, 21.965], [5.947, 8.646, 21.964], [2.438, 7.207, 23.492], [7.695, 10.058, 21.482], [0.69, 6.06, 23.068], [7.526, 9.991, 19.255], [2.359, 3.836, 19.84], [2.445, 3.398, 21.963], [4.191, 6.06, 23.07], [5.597, 0.475, 18.592], [9.442, 1.961, 23.492], [7.695, 4.806, 21.483], [0.912, 10.007, 19.342], [2.751, 0.612, 19.076], [9.613, 10.226, 10.66], [4.043, 7.288, 13.963], [7.593, 4.111, 15.025], [9.448, 9.102, 19.649], [10.863, 10.291, 15.439], [2.566, 3.294, 11.036], [1.702, 6.325, 15.455], [10.965, 3.19, 14.144], [2.403, 1.326, 12.087], [3.748, 3.793, 15.386], [6.29, 4.677, 11.792], [2.482, 1.773, 16.28], [4.537, 10.612, 15.784], [2.711, 8.773, 15.584]]}, "run_times": ["melt and quench of 2 cells with the learned potential PET-MAD, 64 runs (158 atoms): 1,939 to 5,186 s each on 4 vCPUs (AMD EPYC, Intel Xeon).", "r²SCAN relaxation, 123 runs (158 atoms): 122 to 1,612 s each on 16 vCPUs (AMD EPYC, Intel Xeon).", "HSE06 single point, 4 runs (158 atoms): 371 to 1,193 s each on 16 vCPUs (AMD EPYC, Intel Xeon)."]}